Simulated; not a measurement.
{"formula": "Ca2Pt2Ge", "space_group": "Fdd2", "property": "optical response and colour of a metal", "method": {"name": "r²SCAN", "program": "dft", "known_error": "In our tests on 21 metals, its reflectance near 633 nm missed the measured one by 4 percentage points in the median, but by 19 to 28 in copper, TiN and AuAl₂, and in an earlier test by 38 in VN."}, "notes": ["The spectrum is that of independent particles, without local fields or spin–orbit coupling. The free electrons' damping isn't calculated, but taken as 0.1 eV. The transitions between bands are smeared by 0.1 eV, and their lifetimes, which would smooth peaks and dips, are left out.", "A reflectance is a flat surface's at normal incidence, and the colour is that of its mirror reflection in daylight. They and ε are means over polarisations. The film is free-standing and has that mean ε, and the sunlight is AM1.5G. The sphere is far smaller than the wavelength, and a value for a range is a mean over photon energy.", "The lowest plasmon is taken as the first energy at which ε₁ rises through zero with an ε₂ under 2, or under 5 if that zero is sharp. The strongest peak of energy loss can lie far higher. Over 8 eV ε₁ often grazes zero, so the plasmon can be many eV wide, and another zero could have counted. Its energy hasn't been tested against measurement."], "values": {"unscreened_plasma_energy_of_free_electrons_eV": 2.84, "least_unscreened_plasma_energy_over_polarisations_eV": 1.81, "polarisation_of_plasmon_and_onset": "along b", "lowest_plasmon_eV": 11.59, "interband_onset_eV": null, "reflectance_percent": {"450 nm": 47, "550 nm": 53, "633 nm": 54, "650 nm": 56}, "permittivity_at_633_nm": {"ε1": -2.0, "ε2": 13}, "interband_ε2": {"0.5 eV": 59, "0.75 eV": 40, "1 eV": 36, "1.25 eV": 25, "1.5 eV": 19, "2 eV": 13, "3 eV": 7.6, "5 eV": 5.9}, "plasmonic_quality_−ε1/ε2_at_633_nm": 0.15, "colour_CIELAB": {"L*": 78, "a*": -1, "b*": 6, "C*": 6}, "sunlight_absorbed_by_an_opaque_piece_percent": 45, "daylight_through_a_10_nm_film_percent": 33, "width_of_hyperbolic_range_eV": 0.0, "absorption_of_a_small_sphere_in_water_um2_per_um3": {"400 to 700 nm": 23, "700 to 1350 nm": 4.9}, "mean_interband_ε2_from_800_to_2500_nm": 34}, "structure": {"cell": {"a": 9.804, "b": 15.662, "c": 5.562}, "sites": [["Ca", "16b", 0.0836, 0.2041, 0], ["Pt", "16b", 0.0896, 0.1265, 0.5016], ["Ge", "8a", 0, 0, 0.275]], "relaxed_in": "r²SCAN", "starting_structure": "a guess, made by putting other elements into another crystal's structure, and relaxing or resizing it with learned potentials"}, "ground_state": {"method": "r²SCAN", "program": "dft", "energy_above_hull_meV_per_atom": 10, "magnetic_order": "none"}, "notes_on_the_results": {"notes": ["The free electrons' plasma energy is 2.84 eV (2.7 along a, 3.7 along b and 1.8 along c). The plasmon is given for light polarised along b, where the crystal conducts best. That polarisation's ε₁ first rises through zero at 4.32 eV, but with an ε₂ of 5.3 that is too damped to count as a plasmon. The lowest zero that is sharp, or has little loss, is the plasmon at 11.59 eV.", "For light polarised along b, the ε₂ of the transitions between bands is already over 1 at 0.3 eV, the lowest energy that is looked at, so no onset is given. A clear window, in which it stays under 1 just above the plasmon, is looked for only where the plasmon lies under 5 eV.", "At 633 nm, by axis, ε is 1.8 + 16i along a, −12 + 9.5i along b and 4.3 + 13i along c. Depending on the polarisation, it reflects 49% along a, 73% along b and 42% along c, a contrast of 31 points.", "The absorption of a small sphere of it in water has no strong, clear peak between 0.5 and 5 eV, but rises to 68 μm² per μm³ by 5 eV. The sphere's plasmon needs ε₁ near −3.5 and a small ε₂.", "From 0.36 eV to 5.74 eV, ε₁ is negative for one polarisation and positive for another, and that is the widest of several such stretches. But to count as hyperbolic it has to be larger in size than ε₂ in both, and no such range is 0.05 eV wide. Within that stretch it comes nearest at 1.32 eV, where ε is 7.4 + 22i along a, −33 + 36i along b and 8.9 + 15i along c.", "The remaining notes are on the crystal's structure and ground state.", "The crystal lies 10 meV per atom above another structure of this formula, one from the Materials Project in space group C2/c."]}, "run_times": {"this_property": ["r²SCAN single point with independent-particle optics (10 atoms, 324 k-points, 172 bands, k·p interpolation between the k-points): 5.3 min on 4 vCPUs (Intel Xeon)."]}}